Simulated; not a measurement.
{"formula": "Zr2CoIr2CuAl2", "space_group": "P-4m2", "property": "magnetic ground state among collinear orders", "method": {"name": "r²SCAN", "program": "dft", "known_error": "On metals of V to Ni other than oxides and halides in our tests, it told rightly whether a magnet has a net moment or is an antiferromagnet in 82 of 96, made strong magnets' net moments 14% too large on average, and gave moments to 13 of 22 that have no magnetic order. Its competing phases and elements may have used any of our builds. Put on one zero, their energies agreed within 0.13 meV per atom in nine of ten, but about one magnetic run in fifty ended in another state."}, "notes": ["The moments are spins alone, and a site's is that within a sphere whose radius is about 0.4 of its atom's shortest bond.", "A label such as Ir2 counts that element's sites, in the structure's order.", "The values with spin–orbit coupling rest on a further run, with no atom moved and the spins started along c. All the others leave it out.", "r²SCAN puts the magnetic metals Cr, Fe and Co too low in energy beside many of their compounds, so one that has been made can seem unstable, most of all where that element is among its competing phases.", "Plain r²SCAN's moments in the antiferromagnetic metals that we tested were about right where the measured ones are large, but 1 to 2 μB too high where those are about 2 μB or less. Plain r²SCAN also gives moments, small or large, to many metals that have no magnetic order."], "caution": "Some of these results are doubtful; see the notes after them.", "structure": {"cell": {"a": 4.423, "c": 6.276}, "sites": [["Zr", "2g", 0, 0.5, 0.2487], ["Co", "1a", 0, 0, 0], ["Ir", "1b", 0.5, 0.5, 0], ["Ir", "1d", 0, 0, 0.5], ["Cu", "1c", 0.5, 0.5, 0.5], ["Al", "2g", 0, 0.5, 0.7536]], "relaxed_in": "r²SCAN", "starting_structure": "a calculated one from the Open Quantum Materials Database"}, "values": {"magnetic_order": "antiferromagnetic", "kind_of_order_is_decided_in_this_method": true, "net_moment_μB_per_formula_unit": 0.0, "site_moments_μB": {"Co": [1.58, -1.58], "Ir2": [0.1, -0.1]}, "with_spin_orbit": {"sizes_of_spin_moments_μB": {"Co": 1.58}}, "without_it_on_the_same_k_points": {"sizes_of_spin_moments_μB": {"Co": 1.58}}, "list_of_orders": [{"order": "the ground state's order (spins opposed in all of the Co–Co pairs at 4.42 Å and none at 6.28 Å)", "energy_meV_per_magnetic_atom": -22}, {"order": "parallel spins", "energy_meV_per_magnetic_atom": 0}, {"order": "spins opposed in all of the Co–Co pairs at 4.42 Å and all at 6.28 Å", "energy_meV_per_magnetic_atom": 49}, {"order": "spins opposed in none of the Co–Co pairs at 4.42 Å and all at 6.28 Å", "energy_meV_per_magnetic_atom": 56}]}, "ground_state": {"method": "r²SCAN", "program": "dft", "energy_above_hull_meV_per_atom": 34}, "notes_on_the_results": {"notes": ["By their coarse meshes of k-points, the list's energies can be several meV off.", "Spins are opposed in all of the Co–Co pairs at 4.42 Å and in none at 6.25 Å. The spins form alternating (110) layers, 3.1 Å apart.", "This is the lowest state found from seven collinear starts. The list's distances and energies, per Co, are from rougher runs with fewer k-points, on the structure relaxed from parallel spins. With the full k-points, and relaxed only where that promised a gain, this state lies 19.8 meV per Co below parallel spins. Relaxing this order promised next to no gain, so its structure is the one to which the parallel start relaxed. The list leaves out further states, from +101 up."]}}